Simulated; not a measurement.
{"formula": "AgBiW2O8", "space_group": "C2/m", "property": "barrier to an ion's migration", "of": {"ion": "Ag", "charge": 1, "mechanism": "interstitial", "path": "the easiest that leads in all three directions"}, "method": {"name": "r²SCAN in a supercell, on paths from nudged elastic bands in the learned potential PET-MAD", "program": "The DFT code, with UPET 0.3.1 and ASE 3.30 for the paths", "known_error": "For insulators' own interstitials we have compared only four barriers with measurements, and plain r²SCAN was 0.2 to 0.4 eV too low for F in three fluorites, and 0.06 for Ag in AgBr; the highest of those barriers is about 1.0 eV."}, "notes": ["The barrier is the least energy, above the lowest form of one isolated interstitial, at which the hops that were found join into one network in three directions. The energy to make the interstitial, its binding to other defects, and zero-point motion are left out.", "The supercell has 48 atoms and repeats every 8.0 Å, with the crystal's lattice held. The interstitial is made by adding Ag⁺, against a uniform background charge, so no polaron goes with it.", "The potential's own figures and the hops' lengths come from structures that the learned potential PET-MAD relaxed and DFT didn't. The potential was trained on r²SCAN, and has no notion of charge.", "Within one search, any second potential only recalculates the energies, with no atom moved, and its figures aren't given here.", "The search follows a limited number of forms and hops, and can miss a lower path.", "Fixed settings of the search for hops, unless a run says otherwise: BFGS relaxes the defect's forms to 0.015 eV/Å or for 150 steps, whichever comes first. Each hop is first relaxed halfway along, in up to 5 of the roomiest ways past the atoms in between. Only hops that may bear on a barrier, and a few more, get a band, by one of those ways. Another way gets one only if its middle lies below that band's top, so a lower way can be missed. A band starts with 5 to 9 images between its ends, and has springs of 1 eV/Å² and the improved tangent. FIRE moves it to 0.3 eV/Å or for 25 steps, and then, with its top image climbing and looser limits for the others, to 0.04 eV/Å or for 80 steps. A band that passes a resting place is split there. A top image that hasn't settled is then moved on its own, by BFGS. A hop is given up if its ends relax to other places, if over 0.12 eV/Å is left on its top image, or if an atom jumps over 2.2 Å between images. In a larger cell BFGS relaxes each form and saddle to 0.01 eV/Å or for 110 steps, with a saddle kept from moving along its unstable mode, or along its band if none is found. It counts as lost there if its fastest atom's distance to one of its 4 nearest neighbours changes by over 0.3 Å. Any band still running 120 minutes into the search is stopped, and so is any relaxation at 180 minutes.", "Fixed settings of the denser bands in PET-MAD: up to 12 hops that still have no saddle, and may decide the easiest path or the barrier that was asked for, get such bands from two starts, and keep the lower. Those have 7 to 35 images between their ends, whatever number the run has set, and springs of 5 eV/Å². FIRE moves them whole for up to 250 steps, and only then do their top images climb, by BFGS. They are given up 220 minutes into the search, and in this potential the search's other two limits on time are 180 minutes longer than usual.", "Fixed settings of DFT's correction of a hop: it takes up to 10 quasi-Newton steps, which start from the potential's force constants and move no atom over 0.2 Å. They end once the next is predicted to change the energy by under 0.02 eV, or 0.06 after the last that is allowed, and that change is added. A saddle whose first forces reach 0.15 eV/Å (rms) is also tested by a step off it, if any step is left.", "The values leave out spin–orbit coupling.", "The remaining notes are on the crystal's structure and ground state.", "r²SCAN puts Cu's and Ag's filled d levels too high, so such a compound's gap is typically 0.8 to 1.5 eV too narrow, and can close.", "With spin–orbit coupling a gap in r²SCAN is usually too narrow, so it needn't be nearer the real one than the gap without."], "caution": "Some of these results are doubtful; see the notes after them.", "structure": {"cell": {"a": 10.181, "b": 11.058, "c": 7.271, "beta": 128.21}, "sites": [["Ag", "4i", 0.1973, 0, 0.5128], ["Bi", "4g", 0, 0.2147, 0], ["W", "4h", 0, 0.3412, 0.5], ["W", "4i", 0.2838, 0, 0.0199], ["O", "4i", 0.0596, 0, 0.8402], ["O", "4i", 0.4798, 0, 0.66], ["O", "8j", 0.0547, 0.2437, 0.3631], ["O", "8j", 0.1732, 0.3752, 0.0956], ["O", "8j", 0.2231, 0.3789, 0.7644]], "relaxed_in": "r²SCAN", "starting_structure": "a calculated one from the Materials Project"}, "values": {"barrier_in_all_three_directions_eV": 2.01, "hops_calculated_in_DFT": [{"between": "form A and form B", "length_Å": 3.3, "saddle_above_the_lowest_form_eV": 1.7}, {"between": "form A and form B", "atoms_move_by_Å": [2.26, 2.14], "saddle_above_the_lowest_form_eV": 1.74}, {"between": "form B and form B", "length_Å": 1.42, "direction": "along [102]", "saddle_above_the_lowest_form_eV": 1.78}, {"between": "form A and form B", "atoms_move_in_step": false, "atoms_move_by_Å": [3.64, 2.14], "saddle_above_the_lowest_form_eV": 1.79}, {"between": "form B and form C", "length_Å": 3.46, "direction": "along ⟨1 2 −2⟩", "saddle_above_the_lowest_form_eV": 1.96}, {"between": "form B and form C", "length_Å": 4.15, "direction": "along ⟨110⟩", "saddle_above_the_lowest_form_eV": 2.01}, {"between": "form A and form C", "length_Å": 2.77, "saddle_above_the_lowest_form_eV": 2.02}, {"between": "form C and form C", "length_Å": 1.42, "saddle_above_the_lowest_form_eV": 2.04}], "energy_above_the_lowest_form_eV": {"form A": 0.0, "form B": 1.7, "form C": 1.96}, "neighbours_of_the_moving_ion": {"at_the_limiting_saddle": "4 O at 2.12 to 2.40 Å, 1 more O at 2.49 Å and 2 W at 2.64 to 2.68 Å", "nearest_other_atom_there": "O at 2.73 Å", "nearest_O_there_had_they_not_moved": "1.58 to 2.49 Å"}, "by_the_learned_potential_alone": {"barrier_in_all_three_directions_without_size_correction_eV": null, "energies_along_the_limiting_hop_without_size_correction_eV": [1.64, 1.65, 1.0, 0.44, 0.57, 0.73, 0.53, 0.65, 0.72, 1.93, 1.84], "limiting_hop_bows_by_Å": 2.9}}, "ground_state": {"method": "r²SCAN", "program": "dft", "energy_above_hull_meV_per_atom": 0, "magnetic_order": "none"}, "notes_on_the_results": {"notes": ["As the potential relaxes it in this supercell, without DFT, the interstitial can rest in several forms. Form A is at (0.50, 0.42, 0.50), with 4 O at 2.32 to 2.42 Å, 2 more O at 2.81 Å, 3 W at 3.05 to 3.15 Å and 2 Ag at 2.66 Å. Form B, which is 1.64 eV higher, is at (0.06, 0.00, 0.12), with 4 O at 2.06 to 2.32 Å, 2 Bi at 2.79 Å, 2 W at 2.98 to 3.20 Å and 1 Ag at 2.62 Å. Form C, which is 1.85 eV higher, is at (0.32, 0.28, 0.09), with 5 O at 2.22 to 2.42 Å, 1 more O at 2.66 Å, 2 W at 2.73 to 2.77 Å and 2 Bi at 2.76 to 3.15 Å.", "The path passes a resting place that DFT didn't calculate, and that the potential, on a structure that it alone relaxed, puts within 0.22 eV of the lowest form. If DFT had it lower than that form, the barrier would be higher by the difference. As the potential relaxes it, the path of the 2.01 eV hop bows 2.9 Å, so there may be other ways between its ends, which weren't followed.", "The barrier isn't corrected for the strain between the defect and its periodic copies, which is often worth 0.1 eV. The potential's correction, from a cell of 288 atoms (15.0 Å), wasn't applied, since not every form and saddle could be followed into that cell.", "In the potential, and before any correction for the cell's size, the limiting hop has a resting place on the way, 1.49 eV below the saddle.", "On the potential's interstitial and saddle, r²SCAN found forces of 0.13 eV/Å (rms). Relaxing them in r²SCAN moved atoms by up to 0.13 Å. That took 1 step for the interstitial and 1 step for the saddle.", "Of 12 candidate hops, the potential has a finished band for 10. The search dropped 1 of the 12 beforehand, for lying over about 5 eV halfway or for sliding to another resting place. Those with no finished band include one from form A to form A, of 1.76 Å along b, whose roughly relaxed middle lies at 0.82 eV.", "The easiest path, which crosses the crystal along c, takes 1.78 eV, by a calculation that rests partly on structures which only the potential relaxed.", "The potential's own barrier has no value, since the interstitial's forms shift against each other by 0.41 eV between supercells of 48 and 288 atoms. Taken as they stand, its energies give 1.93 eV in this supercell."]}, "run_times": {"this_property": ["The learned potential PET-MAD, relaxations and nudged elastic bands for an interstitial's hops, then single points of the smaller cell in PET-OMat (49 atoms, at least 10 paths, minima and saddles relaxed again with 289 atoms): 47 min on 16 vCPUs (Intel Xeon).", "The learned potential PET-MAD, finite-difference Hessian to precondition DFT's steps, 11 runs (49 atoms): 28 to 50 s each on 4 vCPUs (AMD EPYC), summing to 6.5 min.", "r²SCAN single point, 23 runs (49 atoms, 1 k-point, charged cell): 12 to 30 s each on 4 vCPUs (Intel Xeon), summing to 6.8 min.", "Together these used 13 vCPU-hours."]}}